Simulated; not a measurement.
{"formula": "Ba2ZnBi2", "space_group": "Ibam", "property": "point defect", "of": {"defect": "Li on Zn's site"}, "method": {"name": "r²SCAN+rVV10 supercell at one k-point, searched from several starting structures in PBEsol, corrected for its size, and set against HSE06's band edges", "program": "VASP 6.6.1, with our DFT code for the band edges and the permittivity, and pydefect 0.10.1 for the correction", "known_error": "Twenty-four acceptors' levels were 0.26 eV from measured ones on average, and mostly too deep; formation energies were 0.5 eV off for Schottky and Frenkel pairs, nearly all in halides, and a like calculation of neutral oxygen vacancies was 0.8 eV off."}, "notes": ["Charges from +1 to −1 were calculated, in a supercell of 50 atoms whose images lie 13.4 Å apart. There, at one mean-value k-point, away from Γ, VASP relaxed seven defect structures with PBEsol, and then, with r²SCAN+rVV10, the best at each charge that the defect held. A relaxation stops, often at its first step in the second functional, once it is predicted to gain under 4 meV more in the first or 8 meV in the second, and that gain is counted. One that runs out of steps may have up to 50 meV left. The size correction (after Kumagai and Oba) uses a static permittivity of 17 to 26 by axis.", "Only the nearest neighbours are listed, so longer bonds may be left out.", "The remaining notes are on the crystal's structure and ground state.", "Without spin–orbit coupling, the gap in r²SCAN+rVV10 of a compound of Pb, Bi or Po can be far wider than the real one, as it is in PbTe and Bi₂Te₃.", "With spin–orbit coupling a gap in r²SCAN+rVV10 is usually too narrow, so it needn't be nearer the real one than the gap without."], "structure": {"cell": {"a": 7.299, "b": 14.372, "c": 7.096}, "sites": [["Ba", "8j", 0.207, 0.3647, 0], ["Zn", "4a", 0, 0, 0.25], ["Bi", "8j", 0.2088, 0.1129, 0]], "relaxed_in": "r²SCAN+rVV10", "starting_structure": "a measured one from the Crystallography Open Database"}, "values": {"host_band_gap_eV": 0.55, "stable_charges": [0, -1], "transition_levels": [{"charges": "0/-1", "above_valence_band_eV": 0.01, "below_conduction_band_eV": 0.54, "kind": "shallow acceptor"}], "formation_energy_with_fermi_level_at_valence_band_top_eV": {"0": 0.17, "-1": 0.18}, "formation_energy_with_fermi_level_in_mid_gap_eV": -0.1, "growth_for_these_energies": {"favours_the_defect": "most", "chemical_potentials_from_elements_at_0_K_eV": {"Li": -0.89, "Zn": -0.27}, "in_equilibrium_with": ["solid Ba₁₁Bi₁₀ (structure by analogy)", "solid Ba₂Bi₃ from the Materials Project", "solid LiBaBi (structure by analogy)"]}}, "ground_state": {"method": "r²SCAN+rVV10", "program": "our DFT code", "energy_above_hull_meV_per_atom": 0, "magnetic_order": "none"}, "notes_on_the_results": {"notes": ["Aligned by the mean electrostatic potential, HSE06's valence-band top lies 0.12 eV below r²SCAN+rVV10's, and its conduction-band bottom 0.16 eV above r²SCAN+rVV10's, whose gap is 0.27 eV with the supercell's settings. Spin–orbit coupling is left out, and may narrow that gap by up to about 1 eV. Unless it is said below, a deep level stays put while those edges move, so its depth changes by that edge's shift.", "The level (0/−1) is shallow: no deeper state of its hole was found by a search that began in PBEsol, and a hydrogen-like model with a calculated band mass of 0.34 free-electron masses binds it by roughly 0.011 eV.", "At a charge of −1, it has 4 Bi at 2.93 Å, 4 Ba at 3.38 Å and 2 Zn at 3.48 Å, where Zn had 4 Bi at 2.85 Å, 4 Ba at 3.39 Å and 2 Zn at 3.55 Å.", "With the Fermi level less than 0.37 eV below the conduction-band bottom its energy is below zero, so it would form until it had pushed the Fermi level back.", "The remaining notes are on the crystal's structure and ground state.", "Spin–orbit coupling takes the ground state's density of states at the Fermi level from 0.00 to 0.07 per eV per atom."]}, "run_times": {"this_property": ["Our DFT code, r²SCAN single point, 2 runs (10 atoms): 9 s (32 k-points) and 12 s (120 k-points) on 4 vCPUs (AMD EPYC).", "Our DFT code, r²SCAN single point with band energies (10 atoms, 72 k-points, bands at 80 k-points): 10 s on 16 vCPUs (AMD EPYC).", "Our DFT code, r²SCAN single point with band energies (10 atoms, 72 k-points, bands at 22 k-points): 17 s on 4 vCPUs (AMD EPYC).", "Our DFT code, HSE06 single point with band energies (10 atoms, 48 k-points, bands at 2 k-points): 96 s on 16 vCPUs (Intel Xeon).", "Our DFT code, r²SCAN single point with band energies (10 atoms, 48 k-points, bands at 4 k-points): 13 s on 4 vCPUs (Intel Xeon Platinum 8488C).", "Our DFT code, r²SCAN DFPT Γ-point phonons, permittivity and Born charges with their ground state (10 atoms, 120 k-points, 7×7×7 k-mesh for the density and further k-points of its own for the field's response): 11 s on one H100 GPU.", "pydefect, finite-size charge corrections, 6 runs: 2 to 3 s each on 4 vCPUs (Intel Xeon), summing to 13 s.", "Its runs, timed or not, include those on the perfect crystal, and any on an element, but not those behind its hull of competing phases."]}}